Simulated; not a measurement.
{"formula": "Ti5Al2Sb", "space_group": "I4/mcm", "property": "electric field gradients and quadrupole couplings", "method": {"name": "r²SCAN", "program": "dft", "known_error": "In our tests on 74 crystals, none a known magnet or with a U, 83 quadrupole couplings lay typically 10% from the measured ones, but small ones can be far off, and in four salts with nearly degenerate d orbitals Fe's Mössbauer splittings were mostly 1.6 to 3 times too large."}, "notes": ["The gradients are for atoms at rest. Vzz is the tensor's principal value of largest size. A coupling is the size of eQVzz/h, for the isotope's tabulated quadrupole moment Q (Stone, IAEA, INDC(NDS)-0833, 2021). A site's number counts its element's sites in the structure's order.", "Spin–orbit coupling is left out, which can move the gradients at and beside Sb. In our tests it moved some heavy elements' by next to nothing, and Bi's in Bi₂Se₃ by over half.", "The gradients are those of the magnetic state, whose order, uneven filling of the orbitals or slight distortion can give a site a gradient or an asymmetry that the structure's symmetry forbids. Where it makes a site's atoms differ, the largest is given. An NQR line leaves out the hyperfine field of that order, which would split it."], "caution": "Some of these results are doubtful; see the notes after them.", "values": {"sites": {"Ti1": {"Vzz_1e21_V_per_m2": 5.98, "asymmetry": 0.0, "isotope": "49Ti", "quadrupole_coupling_size_MHz": 35.7, "highest_NQR_line_MHz": 7.66}, "Ti2": {"Vzz_1e21_V_per_m2": 2.12, "asymmetry": 0.11, "isotope": "49Ti", "quadrupole_coupling_size_MHz": 12.7, "highest_NQR_line_MHz": 2.71}, "Al": {"Vzz_1e21_V_per_m2": -0.88, "asymmetry": 0.09, "isotope": "27Al", "quadrupole_coupling_size_MHz": 3.13, "highest_NQR_line_MHz": 0.938}, "Sb": {"Vzz_1e21_V_per_m2": 1.98, "asymmetry": 0.16, "Vzz_axis": "along c (towards a neighbouring Ti)", "isotope": "121Sb", "quadrupole_coupling_size_MHz": 25.9, "highest_NQR_line_MHz": 7.74}}}, "structure": {"cell": {"a": 6.925, "c": 11.612}, "sites": [["Ti", "4c", 0, 0, 0], ["Ti", "16l", 0.1596, 0.6596, 0.1541], ["Al", "8h", 0.3659, 0.8659, 0], ["Sb", "4a", 0, 0, 0.25]], "relaxed_in": "r²SCAN", "starting_structure": "a calculated one from the Alexandria database"}, "ground_state": {"method": "r²SCAN", "program": "dft", "energy_above_hull_meV_per_atom": 75, "magnetic_order": "antiferromagnetic"}, "notes_on_the_results": {"notes": ["By Löwdin's projections, Sb's p orbital along the axis of Vzz holds 1.28 electrons, and the two across it 1.28 each on average. These counts move charge from anions to cations, so they compare only between sites with like neighbours, and to about 0.03 electron. In our tests an imbalance of under 0.2 electron followed the gradient poorly.", "At Ti1, Ti2 and Al, a coarser mesh of k-points may change the gradient by up to a quarter, or by 0.04 × 10²¹ V/m² where it is small.", "The remaining notes are on the crystal's structure and ground state.", "DFT often gives a metal weak moments that the real one lacks, so this one's may not be real."]}, "run_times": {"this_property": ["r²SCAN single point with electric field gradients, 2 runs (32 atoms, spin-polarised): 73 s (100 k-points) and 85 s (192 k-points) on 16 vCPUs (AMD EPYC).", "r²SCAN single point (32 atoms, 150 k-points, spin-polarised): 2.6 min on 16 vCPUs (AMD EPYC).", "Together these used 85 vCPU-minutes."]}}